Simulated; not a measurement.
{"formula": "SrLaZn2", "space_group": "P4/mmm", "property": "magnetic moments under pressure", "method": {"name": "r²SCAN, from cells of slightly less and more volume with the shape and atoms relaxed, at 0 K", "program": "dft", "known_error": "In our tests of r²SCAN on three strongly magnetic metals, the net moment's fall with pressure was within 12% of the measured one in two of them, but three times too small in YFe₂, and in 29 crystals whose d ln m/d ln V was 1 or more, another meta-GGA found no magnetic order in half, and typically differed by a factor of two in the rest."}, "caution": "The crystal's structure or ground state is in some doubt; see the notes after the results.", "structure": {"cell": {"a": 3.836, "c": 7.584}, "sites": [["Sr", "1a", 0, 0, 0], ["La", "1b", 0, 0, 0.5], ["Zn", "2h", 0.5, 0.5, 0.2738]], "relaxed_in": "r²SCAN", "starting_structure": "a calculated one from the Alexandria database"}, "values": {"log_moment_slope_with_log_volume": 1.21, "hydrostatic_bulk_modulus_GPa": 36.7}, "ground_state": {"method": "r²SCAN", "program": "dft", "energy_above_hull_meV_per_atom": 45, "magnetic_order": "ferromagnetic", "kind_of_order_is_decided_in_this_method": false}, "notes_on_the_results": {"notes": ["With 2% less and more volume (steps of 0.02 in ln V), and the shape and atoms relaxed, in the same magnetic order, the pressure changes by +0.76 and −0.70 GPa, which is a bulk modulus of 36.7 GPa. Each 1% of volume changes a by 0.33% and c by 0.33%.", "The integral of the spin density's size, which is 0.08 μB per atom, changes by −2.39% when squeezed and by +2.45% when stretched, so d ln m/d ln V is 1.21. The net moment changes by −0.008 and +0.008 μB per formula unit.", "The remaining notes are on the crystal's structure and ground state.", "The magnetic order is undecided, since a rougher run with opposed spins, which are slight within the atomic spheres, ended near or below parallel spins and wasn't followed up. DFT often gives a metal weak moments that the real one lacks, so this one's may not be real."]}, "run_times": {"this_property": ["r²SCAN relaxation in a fixed cell, 5 runs (4 atoms, 1,960 k-points, spin-polarised): from 20 s (1 step) to 34 s (3 steps) on 16 vCPUs (Intel Xeon), summing to 2.0 min."]}}